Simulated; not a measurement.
{"film": "amorphous Ga–Zn oxide (Ga:Zn = 1:5)", "defect": "an oxygen vacancy", "method": "Plane-wave PAW DFT in VASP 6.6.1, with the potentials In_d, Ga_d_GW, Zn, O and H, at 450 eV, in a periodic amorphous cell of about 72 metal atoms, made self-consistent at the one k-point (¼, ¼, ¼). Each run begins with a rough one in PBEsol, which in a charged cell gives a BRMIX warning, as it starts from neutral atoms. Every run is a single point at a structure that r²SCAN relaxed in our DFT code, in a cell that a learned potential had quenched. A defect's structure is a minimum from a search about one site. It needn't be the lowest there, nor its charge the stable one. The cell has one defect for about 100 O, and a uniform background cancels any charge. Its O are matched to the perfect film's by the least movement, which also names any vacant site, and a distance from the defect is from the nearest of that site and its H. The O K edge is the absorption of X-rays by one O's 1s electron, in the dipole approximation, as the mean of three polarisations. The cell is made self-consistent, without spin, with a whole 1s electron or half of one taken from that O and from the cell, in the meta-GGA r²SCAN or LAK. With that density held, the empty levels are found at four special k-points. A line's energy is its level, plus the cost in total energy of the whole hole in the same functional, plus one constant for each method, which puts crystalline ZnO's highest peak at 537.6 eV, the median of seven published spectra, which span 1.1 eV. Lines are Gaussians, 1 eV wide at half height, and there are no vibrations or excitations of a second electron. Everything is for 528 to 548 eV. The edge is where the cross-section first reaches 0.25 Mb, the mean energy is weighted by it, and a peak is a maximum that stands out by 3% of the highest. An initial-state shift is the depth of r²SCAN's 1s level with no hole, less the mean in the perfect cell. For that, the levels of the half of the atoms that lie furthest from the defect are aligned with the perfect cell's. The O is the hydroxyl's, or at a vacancy the one within 4 Å whose level the vacancy changes most, up or down. It's compared with the O at the same site of the perfect film. A film's spectrum would be the mean over all its O. The initial-state shifts aren't corrected for the charged defect's periodic images or background. In, Ga and Zn count as bonded to O within 2.65, 2.35 and 2.5 Å, and to H within 2.45, 2.2 and 2.25, and H to O within 1.3.", "film's_making": "The film is modelled by 7 cubic, periodic and stoichiometric cells of 150 atoms, with no surface and no hydrogen of their own. A learned potential cooled each from a melt, at 30 K/ps from 1,900 to 700 K, at no pressure. Most compositions were cooled more slowly, but those like this one then tend to crystallise. 1 more of this film's cells was dropped for beginning to crystallise. r²SCAN relaxed the cells to zero pressure, though a cube keeps a shear stress of about 1 GPa, and aged them: it put a vacancy (neutral, and +2) or a proton at each O, or a hydride beside each metal atom, relaxed, undid that and relaxed again, and kept any form that was over 0.04 eV lower with no O–O or metal–metal bond. A wider search can still find lower ones. A sputtered or ALD film isn't made so, and its structure may differ.", "known_errors": "At three sites in r²SCAN with a whole hole, a 3×3×3 mesh in place of the four k-points changed the cross-section by 1% on average, and moved the edge and peaks by at most 0.1 eV, though a faint peak can come or go. No larger cell was tried, and no second code has repeated a spectrum.", "lab_check": "Six measured peaks of crystalline β-Ga₂O₃, In₂O₃ and Mg(OH)₂ were compared with our nearest ones. On the scale that we had fixed beforehand, from the highest peaks of ZnO and MgO, r²SCAN's with a whole hole were 1.0 eV off on average, or 30% of the peaks' spacing, which misses our bar of 15%. That matched different peaks of MgO, so after seeing the spectra we set the scale here on ZnO alone. On it the miss is 0.5 eV (15%) with a whole hole in either functional, which is no fresh test. Half a hole does as well on the oxides, but gives no separate first peak in the hydroxide. The heights weren't checked, and we found no measured spectrum of a film like these or of a defect.", "series": "O K edges: oxygen vacancies in amorphous Ga–Zn oxide (Ga:Zn = 1:5)", "cell": {"name": "cell 1, site 130", "atoms_with_no_defect": "Ga12 Zn60 O78", "side_Å": 12.43, "film's_density_g/cm³": 5.27}, "charge": "+2", "metals_about_the_vacant_site_in_the_perfect_film": "GaZn3", "atoms_within_4_Å_of_the_defect_or_described_below,_by_their_numbers_in_this_cell,_xyz_in_Å": "the vacant site: 0.00 0.00 0.00; Zn 41: 0.20 2.10 0.11; O 91: 1.21 1.23 -1.35; Zn 31: 1.29 -0.72 -1.66; Zn 17: -0.37 -1.45 1.74; Ga 7: -2.32 0.59 -0.10; O 87: -1.99 -0.75 1.13; O 123: -1.64 2.23 0.41; O 101: -2.24 -0.28 -1.72; O 72: 0.70 -2.49 -1.38; O 135: 0.88 -0.58 2.91; O 136: 1.61 2.40 1.34; Zn 70: 1.34 1.35 2.90; O 116: 3.21 -0.99 -1.02; O 137: 0.63 -0.37 -3.46; Zn 63: -1.23 -0.30 -3.36; O 78: -0.43 -3.36 1.28; Zn 71: 3.34 0.98 -1.25; Ga 3: 0.72 2.65 -2.53; Ga 9: -0.17 -3.77 -0.48", "about_this_form": ["The film doesn't go back once this defect is undone, so its changes include a lasting rearrangement."], "O": "atom 87", "is": "the most changed O within 4 Å", "neighbours_(and_how_many_O_each_metal_has)": "Ga at 1.84 Å (4 O), Zn at 1.87 Å (3 O), Zn at 1.94 Å (4 O)", "from_the_defect_Å": 2.41, "in_the_perfect_film": "Ga at 1.87 Å (5 O), Zn at 1.91 Å (4 O), Zn at 1.96 Å (4 O)", "moved_from_there_Å": 0.33, "initial-state_shift_in_r²SCAN_eV": 0.39, "of_which_the_change_from_the_perfect_film_eV": 0.81, "absorption_in_the_perfect_film": {"cross-section_in_Mb_at_every_0.5_eV_from_528_eV": {"r²SCAN, whole hole": "0.00 0.00 0.00 0.00 0.00 0.01 0.04 0.09 0.19 0.34 0.53 0.74 0.98 1.20 1.22 1.08 0.86 0.70 0.71 0.72 0.69 0.65 0.64 0.67 0.60 0.51 0.46 0.41 0.34 0.32 0.33 0.34 0.33 0.29 0.32 0.40 0.43 0.41 0.40 0.41 0.44", "r²SCAN, half a hole": "0.00 0.00 0.00 0.00 0.01 0.03 0.07 0.13 0.22 0.33 0.44 0.59 0.82 1.08 1.22 1.22 1.05 0.95 0.92 0.87 0.84 0.80 0.84 0.88 0.80 0.70 0.62 0.50 0.43 0.42 0.43 0.40 0.35 0.34 0.42 0.47 0.46 0.45 0.45 0.47 0.52", "LAK, whole hole": "0.00 0.00 0.00 0.00 0.00 0.01 0.04 0.10 0.21 0.36 0.54 0.75 1.02 1.22 1.17 1.00 0.79 0.67 0.69 0.69 0.66 0.62 0.61 0.64 0.57 0.49 0.44 0.39 0.33 0.31 0.32 0.34 0.32 0.29 0.32 0.40 0.43 0.40 0.39 0.41 0.44"}, "peaks_in_eV_(and_Mb)": {"r²SCAN, whole hole": "534.7 (1.24)", "r²SCAN, half a hole": "535.2 (1.24), 539.4 (0.89)", "LAK, whole hole": "534.6 (1.23), 545.9 (0.43)"}, "edge_eV": {"r²SCAN, whole hole": 532.21, "r²SCAN, half a hole": 532.16, "LAK, whole hole": 532.16}, "mean_energy_eV": {"r²SCAN, whole hole": 538.6, "r²SCAN, half a hole": 538.88, "LAK, whole hole": 538.57}}, "absorption_with_the_defect": {"cross-section_in_Mb_at_every_0.5_eV_from_528_eV": {"r²SCAN, whole hole": "0.00 0.00 0.00 0.00 0.00 0.01 0.04 0.11 0.23 0.44 0.68 0.77 0.72 0.79 1.00 1.06 0.96 0.90 0.81 0.67 0.65 0.66 0.65 0.62 0.56 0.51 0.53 0.53 0.48 0.38 0.31 0.30 0.30 0.33 0.36 0.38 0.39 0.38 0.35 0.35 0.39", "r²SCAN, half a hole": "0.00 0.00 0.00 0.00 0.00 0.02 0.07 0.17 0.30 0.46 0.59 0.61 0.61 0.73 0.95 1.03 1.06 1.10 1.00 0.91 0.85 0.82 0.82 0.78 0.70 0.68 0.71 0.70 0.61 0.47 0.40 0.37 0.38 0.40 0.43 0.44 0.43 0.40 0.39 0.42 0.47", "LAK, whole hole": "0.00 0.00 0.00 0.00 0.00 0.01 0.06 0.15 0.27 0.48 0.69 0.72 0.67 0.80 1.01 1.03 0.93 0.87 0.76 0.65 0.64 0.64 0.62 0.59 0.53 0.49 0.51 0.51 0.46 0.37 0.30 0.29 0.29 0.32 0.35 0.38 0.39 0.37 0.35 0.35 0.39"}, "peaks_in_eV_(and_Mb)": {"r²SCAN, whole hole": "533.4 (0.77), 535.4 (1.07), 545.9 (0.39)", "r²SCAN, half a hole": "536.4 (1.10), 545.5 (0.44)", "LAK, whole hole": "533.3 (0.73), 535.3 (1.05), 545.8 (0.39)"}, "edge_eV": {"r²SCAN, whole hole": 532.05, "r²SCAN, half a hole": 531.84, "LAK, whole hole": 531.92}, "mean_energy_eV": {"r²SCAN, whole hole": 538.62, "r²SCAN, half a hole": 538.92, "LAK, whole hole": 538.57}}, "change_from_the_perfect_film_eV": {"edge": {"r²SCAN, whole hole": -0.16, "r²SCAN, half a hole": -0.32, "LAK, whole hole": -0.24}, "mean energy": {"r²SCAN, whole hole": 0.02, "r²SCAN, half a hole": 0.04, "LAK, whole hole": -0.01}}, "run_times": ["r²SCAN ground state, with core levels and field gradients, in VASP, 2 runs (149 to 150 atoms): 291 to 390 s each on 16 vCPUs (Intel Xeon).", "r²SCAN single point with a core hole, and its absorption at that density, in VASP, 2 runs (149 to 150 atoms): 1,185 to 1,868 s each on 16 vCPUs (AMD EPYC, Intel Xeon).", "r²SCAN single point with half a core hole, and its absorption at that density, in VASP, 2 runs (149 to 150 atoms): 1,508 to 1,744 s each on 16 vCPUs (AMD EPYC, Intel Xeon).", "LAK single point with a core hole, and its absorption at that density, in VASP, 2 runs (149 to 150 atoms): 1,170 to 1,218 s each on 16 vCPUs (AMD EPYC, Intel Xeon).", "LAK ground state, with core levels and field gradients, in VASP, 2 runs (149 to 150 atoms): 429 to 472 s each on 16 vCPUs (AMD EPYC, Intel Xeon)."]}